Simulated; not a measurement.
{"formula": "Cr2Ti3V(PO4)6", "space_group": "P1", "property": "effective masses", "method": {"name": "r²SCAN+U without spin–orbit coupling or phonons, as the bare bands' conductivity masses, averaged over each edge's carriers at 300 K", "program": "The DFT code and BoltzTraP2 26.3.1"}, "notes": ["A carrier's mass is the harmonic mean over directions.", "The distance to the next band is the least at one k-point, among the states within 0.1 eV of the edge.", "A density-of-states mass is that of one band with both spins which would hold as many carriers.", "The moments are held in their order, which a real crystal may have lost at 300 K. Another order, even of nearly the same energy, can halve or double a heavy mass.", "Values are capped at 50 mₑ. A heavier mass is only rough, and the interpolation's noise can make it far too light.", "These masses can depend strongly on the U, and with the same U two codes differed by a quarter in one of our tests. Real carriers in such a crystal may hop as small polarons, which are left out.", "Coordinates of k are in the reciprocal axes of the conventional cell.", "The remaining notes are on the crystal's structure and ground state.", "In our tests on oxides, the gap in r²SCAN with a U missed measured ones by 0.5 eV on average, and was about as often too wide as too narrow.", "r²SCAN+U can choose the wrong magnetic order, or give one to a crystal that really has none.", "With a U, an order of the d orbitals can distort a crystal far more than it really does."], "caution": "Some of these results are doubtful; see the notes after them.", "structure": {"cell": {"a": 8.438, "b": 8.452, "c": 8.61, "alpha": 118.25, "beta": 91.67, "gamma": 119.09}, "sites": [["Cr", "1a", 0, 0, 0], ["Cr", "1a", 0.4971, 0.0002, 0.4999], ["Ti", "1a", 0.1375, 0.7146, 0.8584], ["Ti", "1a", 0.3534, 0.2955, 0.6479], ["Ti", "1a", 0.6427, 0.7072, 0.3529], ["V", "1a", 0.8591, 0.2839, 0.1389], ["P", "1a", 0.0442, 0.7938, 0.2545], ["P", "1a", 0.2495, 0.5169, 0.4633], ["P", "1a", 0.4531, 0.2119, 0.963], ["P", "1a", 0.5486, 0.7935, 0.0381], ["P", "1a", 0.7423, 0.48, 0.5309], ["P", "1a", 0.95, 0.2049, 0.7476], ["O", "1a", 0.0078, 0.5759, 0.1897], ["O", "1a", 0.0476, 0.8303, 0.0948], ["O", "1a", 0.0892, 0.3352, 0.2734], ["O", "1a", 0.1112, 0.1914, 0.6764], ["O", "1a", 0.1949, 0.6385, 0.6192], ["O", "1a", 0.2404, 0.9746, 0.4173], ["O", "1a", 0.2574, 0.0418, 0.954], ["O", "1a", 0.3204, 0.4029, 0.5113], ["O", "1a", 0.3908, 0.8234, 0.0077], ["O", "1a", 0.4119, 0.6885, 0.436], ["O", "1a", 0.4264, 0.1872, 0.7737], ["O", "1a", 0.4965, 0.5695, 0.8767], ["O", "1a", 0.5048, 0.4361, 0.1228], ["O", "1a", 0.5726, 0.8168, 0.2268], ["O", "1a", 0.5801, 0.3094, 0.5598], ["O", "1a", 0.6117, 0.182, 0.991], ["O", "1a", 0.6702, 0.595, 0.4855], ["O", "1a", 0.745, 0.9641, 0.0482], ["O", "1a", 0.7538, 0.0229, 0.5844], ["O", "1a", 0.7936, 0.3574, 0.3729], ["O", "1a", 0.8854, 0.8124, 0.3268], ["O", "1a", 0.9029, 0.661, 0.7203], ["O", "1a", 0.9495, 0.1693, 0.9074], ["O", "1a", 0.9818, 0.4206, 0.8112]], "relaxed_in": "r²SCAN+U (U = 1 eV on Cr, 1.4 eV on Ti and 1 eV on V)", "starting_structure": "a calculated one from the Materials Project"}, "values": {"electron_mass_mₑ": 38, "electron_masses_by_direction_mₑ": {"at 19° from a": 22, "at 16° from the normal to the ac plane": 47, "at 10° from c": "over 50"}, "electron_density_of_states_mass_mₑ": 13, "effective_density_of_conduction_states_at_300_K_per_cm3": 1.2e+21, "conduction_bottom_at": "near k = (0.18, 0.01, −0.56)", "distance_to_the_next_conduction_band_of_its_spin_eV": 0.01, "distance_to_the_conduction_bottom_of_the_other_spin_eV": 0.13, "hole_mass_mₑ": "over 50", "hole_masses_by_direction_mₑ": {"at 25° from [011]": "over 50", "at 9° from c": "over 50", "at 7° from the normal to the bc plane": "over 50"}, "hole_density_of_states_mass_mₑ": 14, "effective_density_of_valence_states_at_300_K_per_cm3": 1.4e+21, "valence_top_at": "zone-boundary point k = (0.5, −0.5, 0)", "distance_to_the_next_valence_band_of_its_spin_eV": 0.87, "distance_to_the_valence_top_of_the_other_spin_eV": 0.11}, "ground_state": {"method": "r²SCAN+U", "program": "dft", "energy_above_hull_meV_per_atom": 35, "magnetic_order": "ferrimagnetic", "kind_of_order_is_decided_in_this_method": false}, "notes_on_the_results": {"notes": ["The conduction band comes within 0.02 eV of its bottom at the zone-boundary point k = (0, 0.5, 0) too.", "Electrons, whose edge lies at a point near k = (0.18, 0.01, −0.56): 22.4 mₑ at 19° from a, 47.4 at 16° from the normal to the ac plane and 81 at 10° from c, with a harmonic mean of 38.4. Their band comes within 0.02 eV of that edge at the zone-boundary point k = (0, 0.5, 0), where the gap counts as direct. Their density-of-states mass, that of one band with both spins which would hold as many carriers as all their valleys do, is 13.4 mₑ. At the edge's own wavevector, the next band of its spin lies 0.11 eV higher. Among the states within 0.1 eV of the edge, that vertical distance falls to about 0.01 eV. The other spin's edge lies about 0.13 eV higher.", "The valence band comes within 0.02 eV of its top at the zone-boundary point k = (0, 0.5, 0) too.", "Holes, whose edge lies at the zone-boundary point k = (0.5, −0.5, 0): 95 mₑ at 25° from [011], 240 at 9° from c and 580 at 7° from the normal to the bc plane, with a harmonic mean of 180. Their band comes within 0.02 eV of that edge at the zone-boundary point k = (0, 0.5, 0), where the gap counts as direct. Their density-of-states mass, that of one band with both spins which would hold as many carriers as all their valleys do, is 14.3 mₑ. At the edge's own wavevector, the next band of its spin lies 0.90 eV lower. Among the states within 0.1 eV of the edge, that vertical distance falls to about 0.87 eV. The other spin's edge lies about 0.11 eV lower.", "HSE06 puts the conduction bottom at zone-boundary point k = (0.5, −0.5, 0), so the electrons' masses may differ from these.", "The gap of these bands, 0.80 eV, is well under HSE06's, 1.64, but HSE06 can overstate the gaps of such compounds, so either may be the nearer.", "The remaining notes are on the crystal's structure and ground state.", "The crystal's relaxation began in space group R3 with 36 atoms in the primitive cell, and didn't keep that symmetry.", "The magnetic order is undecided, since the lowest states are too close to rank with confidence."], "on_the_method": {"known_error": "We have no test on magnets or on bands as narrow as its electrons' and holes', whose masses depend strongly on the functional and the U, and whose real carriers often hop as small polarons."}}, "run_times": {"this_property": ["r²SCAN+U single point with band energies, 5 runs (36 atoms, 144 k-points, spin-polarised): from 2.1 min (bands at 2 k-points) to 5.9 min (bands at 320 k-points) on 16 vCPUs (AMD EPYC), summing to 20 min.", "BoltzTraP2, band interpolation and Boltzmann transport (36 atoms, 15 bands, 204 irreducible k-points): 5 s on 4 vCPUs (AMD EPYC).", "Together these used 5.4 vCPU-hours."]}}